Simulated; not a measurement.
{"formula": "LiH", "space_group": "Fm-3m", "property": "the elastic constants, and the bulk, shear and Young's moduli", "method": {"name": "small strains, starting from the crystal as relaxed in r²SCAN+D3", "program": "our DFT code", "run_in": "r²SCAN+D3", "as_run": ["Our DFT code strained the relaxed crystal, in r²SCAN+D3."], "in_general": "The cell is strained slightly along each independent direction, its atoms are relaxed, and the elastic constants are read from the stresses, in the ground state's own method and magnetic order. The moduli are Hill's means for a dense polycrystal at 0 K. They say how a perfect crystal gives at first, and nothing of when it yields or breaks. Our DFT code, VASP or ABINIT gives the forces and stresses, and our own scripts fit the constants to them. Outside our DFT code they also relax the atoms, and they correct VASP's stress for its cutoff."}, "notes": ["Our DFT code strained the relaxed crystal, in r²SCAN+D3."], "values": {"bulk_modulus_in_GPa": 39, "shear_modulus_in_GPa": 49, "Young's_modulus_in_GPa": 103}, "structure": {"cell": {"a": 3.945}, "sites": [["Li", "4a", 0, 0, 0], ["H", "4b", 0.5, 0.5, 0.5]], "relaxed_in": "r²SCAN+D3", "starting_structure": "a measured one, of the deuterated compound, from the Crystallography Open Database"}, "notes_on_the_results": {"notes": ["Elastic constants in GPa (atoms relaxed under strains of about 1%): C₁₁ = 94.1, C₁₂ = 10.8, C₄₄ = 54.3.", "A polycrystal, by Hill's mean: bulk modulus 38.5 GPa, shear modulus 48.8 GPa, Young's modulus 103 GPa, Poisson's ratio 0.05."]}, "run_times": {"this_calculation": ["Our DFT code, r²SCAN+D3 relaxation in a fixed cell for the elastic constants, 2 runs (2 atoms, 11×11×11 k-mesh, 1 step): 1 s each on 4 vCPUs (Intel Xeon)."]}}